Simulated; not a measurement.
{"formula": "FeCu2Al4", "space_group": "R-3m", "property": "relaxed structure and formation energy", "method": {"name": "r²SCAN", "program": "dft", "known_error": "On magnetic metals in our tests, it missed measured formation enthalpies by 0.08 eV per atom and volumes by 2% on average. Its competing phases and elements may have used any of our builds. Put on one zero, their energies agreed within 0.13 meV per atom in nine of ten, but about one magnetic run in fifty ended in another state."}, "notes": ["A learned potential took the relaxation's first steps, and DFT finished it. No distortion of lower symmetry was looked for, except any that an order of spins or orbitals brings, so the crystal may be unstable against one.", "The hull is built from a list of measured and predicted phases of these elements, in the same method. Most of those were relaxed by a learned potential and then loosely by DFT, which in a few left the potential's cell as it was.", "In our tests the cohesive energies of 22 transition metals missed by 0.4 eV per atom on average, and a compound carries its elements' errors in proportion.", "The states at the Fermi level are averaged over about 0.1 eV.", "A label such as Al1 counts that element's sites, in the structure's order.", "The formation energy is relative to ferromagnetic bcc Fe, fcc Cu and fcc Al.", "r²SCAN puts the magnetic metals Cr, Fe and Co too low in energy beside many of their compounds, so one that has been made can seem unstable, most of all where that element is among its competing phases. In our tests, the formation energies of CoSb, Co₂P, Zr₂Co, HfCo₂, FeGe, FeSi and Cr₃Si lay about 0.1 to 0.2 eV per atom above measured ones, but those of Pt's alloys with Cr or Fe (CrPt₃, FePt, FePt₃ and Fe₃Pt) lay about as far below.", "r²SCAN can give a metal moments that are too large, or that the real one lacks, and can choose the wrong order."], "caution": "Some of these results are doubtful; see the notes after them.", "structure": {"cell": {"a": 4.109, "c": 19.859}, "sites": [["Fe", "3a", 0, 0, 0], ["Cu", "6c", 0, 0, 0.2506], ["Al", "6c", 0, 0, 0.1271], ["Al", "6c", 0, 0, 0.3753]], "relaxed_in": "r²SCAN", "before_relaxation": {"source": "a guess, made by putting other elements into another crystal's structure, and relaxing or resizing it with learned potentials", "space_group": "R-3m", "cell": {"a": 4.122, "c": 19.842}, "sites": [["Fe", "3a", 0, 0, 0], ["Cu", "6c", 0, 0, 0.2504], ["Al", "6c", 0, 0, 0.1266], ["Al", "6c", 0, 0, 0.3752]]}}, "values": {"formation_energy_eV_per_atom": -0.26, "energy_above_hull_meV_per_atom": 0, "cohesive_energy_eV_per_atom": 4.09, "band_gap_eV": 0.0, "states_at_fermi_level_per_eV_per_atom": 0.27, "unenhanced_sommerfeld_coefficient_mJ_per_K2_per_mol_of_atoms": 0.64, "density_g_per_cm3": 4.99, "volume_Å3_per_atom": 13.83, "magnetic_order": "antiferromagnetic", "kind_of_order_is_decided_in_this_method": true, "net_moment_μB_per_formula_unit": 0.0, "dimensions_of_bonding": 3, "is_polar": false, "nearest_neighbours_Å": {"Cu–Al": 2.45, "Fe–Al": 2.51}, "neighbours": {"Fe": "8 Al (6 at 2.51 and 2 at 2.52 Å) and 6 Cu at 2.89 Å", "Cu": "8 Al at 2.45 to 2.53 Å and 3 Fe at 2.89 Å", "Al1": "4 Cu (1 at 2.45 and 3 at 2.53 Å), 1 Fe at 2.52 Å and 6 Al (3 at 2.85 and 3 at 2.91 Å)", "Al2": "4 Cu (1 at 2.48 and 3 at 2.51 Å), 3 Fe at 2.51 Å and 6 Al (3 at 2.90 and 3 at 2.91 Å)"}, "lowest_mixture_of_other_formulas": [{"formula": "CuAl", "space_group": "C2/m", "share_of_atoms": 0.571, "formation_energy_eV_per_atom": -0.238, "structure_is_from": "the Materials Project"}, {"formula": "FeAl2", "space_group": "I4/mmm", "share_of_atoms": 0.429, "formation_energy_eV_per_atom": -0.251, "structure_is_by_analogy": true}], "energy_above_that_mixture_meV_per_atom": -16}, "notes_on_the_results": {"notes": ["Learned potentials relaxed some other structures of this formula and put them higher, and DFT didn't calculate them, so one may still be lower. The nearest is in space group I4/mmm, and is estimated to lie about 50 meV per atom higher.", "The relaxed crystal is itself among the listed phases, one built by analogy with a form of FeNi₂Al₄.", "In its magnetic order, a distortion strains the crystal by up to 0.4%, which is averaged out in the structure that is given."]}, "run_times": {"relaxation_and_ground_state": ["The learned potential PET-OMat, first guess at the structure, which DFT may not use (7 atoms): 7 s on 4 vCPUs (AMD EPYC).", "r²SCAN single point, 9 runs: from 9 s (7 atoms, 392 k-points, light settings) to 25 s (7 atoms, 864 k-points, spin-polarised) on 4 vCPUs (Intel Xeon), summing to 2.4 min.", "r²SCAN single point, 8 runs (spin-polarised): from 5 s (14 atoms, 128 k-points, light settings) to 50 s (28 atoms, 108 k-points, light settings) on 16 vCPUs, summing to 2.4 min.", "r²SCAN relaxation, 2 runs (spin-polarised, 5 steps): 7 s (7 atoms, 500 k-points) and 20 s (14 atoms, 224 k-points) on 16 vCPUs.", "r²SCAN single point with band energies (14 atoms, 432 k-points, bands at 298 k-points, spin-polarised): 51 s on 16 vCPUs (Intel Xeon).", "Together these used 70 vCPU-minutes."]}}